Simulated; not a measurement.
{"formula": "MoPd4Pt", "space_group": "P2/m", "property": "electric field gradients and quadrupole couplings", "method": {"name": "r²SCAN", "program": "our DFT code", "known_error": "These runs use's own PAW data, which differ from the ground state's."}, "notes": ["The gradients are for atoms at rest. Vzz is the tensor's principal value of largest size. A coupling is the size of eQVzz/h, for the isotope's tabulated quadrupole moment Q (Stone, IAEA, INDC(NDS)-0833, 2021). A site's number counts its element's sites in the structure's order.", "Spin–orbit coupling is left out, which can move the gradients at and beside Pt. In our tests it moved some heavy elements' by next to nothing, and Bi's in Bi₂Se₃ by over half.", "We haven't compared a gradient at Pt with measurement, so the known error doesn't cover it."], "caution": "Some of these results are doubtful; see the notes after them.", "values": {"sites": {"Mo": {"Vzz_1e21_V_per_m2": -4.34, "asymmetry": 0.92, "isotope": "95Mo", "quadrupole_coupling_size_MHz": 2.31, "highest_NQR_line_MHz": 0.618}, "Pd1": {"Vzz_1e21_V_per_m2": 6.74, "asymmetry": 0.3, "isotope": "105Pd", "quadrupole_coupling_size_MHz": 108, "highest_NQR_line_MHz": 31.7}, "Pd2": {"Vzz_1e21_V_per_m2": 5.92, "asymmetry": 0.25, "isotope": "105Pd", "quadrupole_coupling_size_MHz": 94.5, "highest_NQR_line_MHz": 28.0}, "Pt": {"Vzz_1e21_V_per_m2": 7.78, "asymmetry": 0.24, "Vzz_axis": "at 59° to its shortest bond (to Pd)"}}}, "structure": {"cell": {"a": 4.816, "b": 2.758, "c": 6.767, "beta": 90.71}, "sites": [["Mo", "1a", 0, 0, 0], ["Pd", "2m", 0.3248, 0, 0.3287], ["Pd", "2n", 0.165, 0.5, 0.671], ["Pt", "1e", 0.5, 0.5, 0]], "relaxed_in": "r²SCAN", "starting_structure": "a calculated one from the Alexandria database"}, "ground_state": {"method": "r²SCAN", "program": "our DFT code", "energy_above_hull_meV_per_atom": 65, "magnetic_order": "none"}, "notes_on_the_results": {"notes": ["By Löwdin's projections in our DFT code, Pt's d orbitals hold 8.91 electrons, and dxy + dx²−y² − (dxz + dyz)/2 − dz² is +0.13, with z along the axis of Vzz. These counts move charge from anions to cations, so they compare only between sites with like neighbours, and to about 0.03 electron. A positive imbalance makes Vzz more positive, but uneven p orbitals, which aren't counted, often outweigh it.", "The gradient at Pd1, Pd2 and Pt is what is left of large parts that cancel. In our repeats of gradients over 0.3 × 10²¹ V/m² that passed our other checks, our DFT code's and VASP's sizes differed by over a quarter at 3 of 36 sites of Pd.", "At Mo, Pd1 and Pd2, a coarser mesh of k-points may change the gradient by up to a quarter, or by 0.04 × 10²¹ V/m² where it is small.", "Where the asymmetry is near 1, Vzz's sign and axis say little."]}, "run_times": {"this_property": ["Our DFT code, r²SCAN single point with electric field gradients (6 atoms, 4,356 k-points): 49 s on 16 vCPUs (Intel Xeon).", "Our DFT code, r²SCAN single point with electric field gradients on a coarser k-mesh as a check (6 atoms, 2,040 k-points): 42 s on 4 vCPUs (Intel Xeon).", "Our DFT code, r²SCAN single point (6 atoms, 900 k-points): 44 s on 4 vCPUs (AMD EPYC).", "Together these used 19 vCPU-minutes."]}}